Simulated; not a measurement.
{"fragment": "CH2CCH2", "formula": "C3H4", "face": "HfN(100)", "about": "Part of a network of reactions for the thermal atomic layer deposition of HfN on itself. The slab was cut from the crystal at rev-vdW-DF2's lattice (a = 4.529 Å), and is 6.9 Å thick, with its lowest 50% of atoms held and Hf and N outermost. In rev-vdW-DF2 it had the lowest surface energy of 6 endings with the film's own formula, of 6 low-index faces that aren't polar, each in its smallest cell. In rev-vdW-DF2's tests of this slab with Cl, CO and an adatom, a finer k-mesh than the energies' moved an energy of adsorption by up to 0.02 eV (1.1%), a wider cell (where the site was the same) by 0.01 eV (0.6%), and more held layers by 0.07 eV (3.0%), where the percentages are of those energies' mean size. Its low work function can bring the program's warning of density in the vacuum, but 7.5 Å more vacuum moved the energies of NH₃, NH₂ and Br by at most 0.001 eV (0.1% of their binding). Vibrations are taken on a rigid slab, so by the reduced mass the stretch of a bond to one of its N, other than H's, can be a quarter or more too low.", "method": "Plane-wave PAW DFT. rev-vdW-DF2 made the structures and vibrations, from starts that learned potentials proposed, and r²SCAN+rVV10, optB88-vdW and RPBE are single points on those structures. optB88-vdW is close kin to rev-vdW-DF2, so their agreement shows little, and RPBE has no dispersion, so it binds large fragments too weakly. A star marks what is adsorbed. Each fragment is alone in its cell on a clean face, where a film that grows is crowded and rough. Energies are electronic, with no zero-point energy unless they say so. The slab is Hf40N40, with its lowest 40 atoms held, in a cell of 1.03 nm² by 25 Å, with a dipole correction. Its k-mesh is 2×2 shifted for structures and 3×3 for energies, which are extrapolated from a Gaussian smearing of 0.2 eV. Each energy had a search for lower electronic states. rev-vdW-DF2's also tested for a magnet, and the other methods have spin only where it found one. Free molecules and solids were relaxed in rev-vdW-DF2 too, in cells and meshes of their own, and each method has one cutoff for them and the slab. Atoms count as bonded within 1.22 times the sum of their covalent radii plus 0.1 Å, and hollows of different stacking aren't told apart. Wavenumbers are with the slab held still, so by the reduced mass the stretch of a bond to one of its atoms is too low, by up to about half where that atom is much the lighter.", "search": "The learned potential PET-MAD relaxed 112 starts, which were made by docking it at random sites. It then tried 64 changes to the lowest. Another learned potential relaxed 144 more starts. DFT relaxed 5 of the proposed structures.", "known_errors": ["Against 9 binding energies of H, O and small molecules on Ru, Rh and Ir, derived from measurements, the mean absolute error was 0.33 eV (29% of the mean size) in rev-vdW-DF2, 0.49 (43%) in r²SCAN+rVV10, 0.33 (29%) in optB88-vdW and 0.29 (25%) in RPBE. In rev-vdW-DF2, all of them were too strong. RPBE's error is mostly that of NH₃ and two alkanes, which it binds too weakly or not at all. In rev-vdW-DF2, 7 differences between them of over 0.2 eV (0.61 on average) were 25% off, and 100% had the right sign. So rev-vdW-DF2 missed our pass mark (0.2 eV and 25%, with differences under 50% off and 85% right in sign). Trends between faces are barely tested. No measured case had a halogen, a precursor or a large ligand, or was on Mo or a compound.", "A random 75 early fragments were searched again, about three times as hard and from another seed. In rev-vdW-DF2 that found a state over 0.1 eV lower (3% of a mean formation energy) in 6 of them, by at most 0.8 eV. The larger ones among them had had about 50 to 65 starts on PET-MAD, where later ones have 112."], "first_starts_that_became_something_else_on_PET-MAD": {"cyclo[CCH2CH2]*": 2}, "adsorption_energy_eV": {"reaction": "CH2CCH2(g) → CH2CCH2*", "rev-vdW-DF2": -1.99, "r²SCAN+rVV10": -2.5, "optB88-vdW": -2.15, "RPBE": -1.26, "range": "1.24 eV, 63% of their mean size (0.51 eV without RPBE)", "signs": "agree"}, "formation_energy_eV": {"reaction": "3 CH4(g) → CH2CCH2* + 4 H2(g)", "rev-vdW-DF2": 2.72, "r²SCAN+rVV10": 2.7, "optB88-vdW": 2.49, "RPBE": 3.59, "range": "1.10 eV, 38% of their mean size (0.23 eV without RPBE)", "signs": "agree"}, "desorption": {"about": "Whole, by detailed balance with an ideal gas, assuming that every collision sticks with no barrier, on 15 sites a nm². It may react sooner. The adsorbate's atoms vibrate harmonically on a rigid slab, with imaginary modes and those under 50 cm⁻¹ raised to that, which understates the entropy of what is loosely bound.", "°C": [200, 300, 400], "rev-vdW-DF2_zero_point_change_on_adsorbing_eV": 0.02, "free_energy_of_adsorption_at_10_Pa_eV": {"rev-vdW-DF2": [-0.71, -0.45, -0.19], "r²SCAN+rVV10": [-1.22, -0.96, -0.7], "optB88-vdW": [-0.88, -0.61, -0.35], "RPBE": [0.02, 0.28, 0.55]}, "log10_rate_constant_per_s": {"rev-vdW-DF2": [-3.5, 0.1, 2.6], "r²SCAN+rVV10": [-8.9, -4.4, -1.2], "optB88-vdW": [-5.2, -1.3, 1.4], "RPBE": [4.3, 6.6, 8.1], "range": [13.2, 11.0, 9.3], "range_without_RPBE": [5.4, 4.5, 3.8]}}, "in_rev-vdW-DF2": {"bonded": "C to 1 Hf (×3)", "bonds_to_the_slab_Å": {"C1–Hf(s)": [2.5], "C4–Hf(s)": [2.34], "C5–Hf(s)": [2.5]}, "own_bonds_Å": {"C1–H2": 1.1, "C1–H3": 1.11, "C1–C4": 1.43, "C4–C5": 1.43, "C5–H6": 1.1, "C5–H7": 1.11}, "bader_charge_e": -1.18, "bader_charges_e": {"C1": -0.35, "H2": -0.02, "H3": -0.03, "C4": -0.37, "C5": -0.35, "H6": -0.02, "H7": -0.03}, "work_function_eV": {"clean": 2.87, "with_it": 3.44}, "d_band_centre_of_the_bonded_atoms_when_clean_eV": 1.44, "largest_move_of_a_slab_atom_Å": 0.26, "wavenumbers_cm-1": "152 160 203 251 317 395 506 537 645 727 864 965 990 1155 1253 1407 1408 2885 2891 2957 2961", "poses_and_their_eV_above_it_on_the_structures_mesh": [["C to 1 Hf (×3)", 0.0], ["C to 1 Hf (×2); C to 2 Hf", 0.53]], "structure_Å": "C1 0.00 0.00 2.32; H2 1.01 0.43 2.47; H3 -0.73 0.39 3.05; C4 -0.02 -1.39 2.00; C5 -1.12 -2.24 2.32; H6 -0.86 -3.31 2.47; H7 -1.87 -1.89 3.05; Hf(s) 0.03 1.05 0.05; Hf(s) 1.09 -1.95 0.02; Hf(s) -1.95 -2.89 0.05"}, "run_times": ["a search for a fragment's poses with the learned potential PET-MAD (87 atoms): 496 s on 16 vCPUs (AMD EPYC).", "relaxations with a learned potential, and not DFT (87 atoms): 18 s on one shared H100.", "rev-vdW-DF2 relaxation of a slab, 6 runs (80 to 87 atoms): 41 to 623 s each on 16 vCPUs (AMD EPYC, Intel Xeon).", "rev-vdW-DF2 single point on a slab, with a search for lower electronic states, 3 runs (80 to 87 atoms): 50 to 641 s each on 16 vCPUs (AMD EPYC, Intel Xeon).", "r²SCAN+rVV10 single point on a slab, with a search for lower electronic states, 2 runs (80 to 87 atoms): 185 to 287 s each on 16 vCPUs (AMD EPYC, Intel Xeon).", "optB88-vdW single point on a slab, with a search for lower electronic states, 2 runs (80 to 87 atoms): 68 to 192 s each on 16 vCPUs (AMD EPYC, Intel Xeon).", "RPBE single point on a slab, with a search for lower electronic states, 2 runs (80 to 87 atoms): 60 to 96 s each on 16 vCPUs (AMD EPYC, Intel Xeon).", "rev-vdW-DF2 force constants of an adsorbate by finite differences in the DFT code, 2 runs (87 atoms): 413 to 534 s each on 16 vCPUs (AMD EPYC, Intel Xeon)."]}